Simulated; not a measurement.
{"formula": "Ti6ZnBi2", "space_group": "P-62m", "property": "Bader charges", "method": {"name": "r²SCAN, with Bader's analysis of the density", "program": "our DFT code", "known_error": "In our tests on over 100 crystals, our DFT code's and VASP's mean charges of an element differed by 0.01 e in the median, and by about 0.3 e at most, in perchlorates, where our DFT code's match a calculation with all the electrons."}, "notes": ["A Bader charge is not an oxidation state: in a salt it's usually smaller, and in an alloy it also counts how the atoms share the space.", "Our own script averages the atoms' charges, and gives any maximum of the density on a bond between two like atoms of a non-metal or metalloid to those atoms.", "Electrons between the atoms, as in an electride, count as an atom's unless the density has a maximum there.", "The values leave out spin–orbit coupling."], "caution": "The crystal's structure or ground state is in some doubt; see the notes after the results.", "structure": {"cell": {"a": 7.249, "c": 3.726}, "sites": [["Ti", "3f", 0.3849, 0, 0], ["Ti", "3g", 0.7672, 0, 0.5], ["Zn", "1a", 0, 0, 0], ["Bi", "2d", "1/3", "2/3", 0.5]], "relaxed_in": "r²SCAN", "starting_structure": "a calculated one from the Open Quantum Materials Database"}, "values": {"mean_charges_e": {"Ti": 0.92, "Zn": -2.08, "Bi": -1.72}, "mean_basin_volumes_Å3": {"Ti": 13.9, "Zn": 22.1, "Bi": 32.1}}, "ground_state": {"method": "r²SCAN", "program": "our DFT code", "energy_above_hull_meV_per_atom": 36, "magnetic_order": "antiferromagnetic", "kind_of_order_is_decided_in_this_method": false}, "notes_on_the_results": {"notes": ["The remaining notes are on the crystal's structure and ground state.", "The magnetic order is undecided, since the lowest states are too close to rank with confidence. DFT often gives a metal weak moments that the real one lacks, so this one's may not be real."]}, "run_times": {"this_property": ["Our DFT code, r²SCAN single point with Bader charges (18 atoms, 312 k-points, spin-polarised): 3.6 min on 16 vCPUs (AMD EPYC)."]}}